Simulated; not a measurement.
{"formula": "NdTe2", "space_group": "P4/nmm", "property": "relaxed structure and ground state", "method": {"name": "vdW-DF2", "program": "VASP 6.6.1", "in_general": "The crystal is relaxed with density functional theory in VASP, a plane-wave PAW code, using vdW-DF2, a nonlocal van der Waals functional, with spin. DFT starts from a learned potential's guess (PET-MAD or PET-OMat) where that lies near the starting structure, and from the starting structure too where the guess goes far. A few collinear magnetic orders are tried wherever a moment survives, and the relaxation keeps the starting symmetry unless such an order lowers it. All this is at 0 K, for perfectly ordered crystals, without zero-point energy, spin–orbit coupling or a Hubbard U. VASP gives the energies, forces and stresses, and our own optimiser moves the atoms and the cell, with the stress corrected for the finite cutoff.", "caveats": ["Holding 4f in the core can leave false steps in formation energy against La and Lu, which keep it in the valence. We haven't measured them in vdW-DF2. A frozen 4f shell overstates the lanthanides' contraction. In our r²SCAN tests against measured cells, insulators' volumes were typically 2% too large with Pr or Nd and 1 to 2% too small with Dy to Tm, against 0.5% too large with Y, La or Lu.", "Our PAW files hold the 4f electrons of Nd in the core, as those of a trivalent ion, so its 4f moments and levels are left out unless a method treats that shell by name."]}, "notes": ["Nd is calculated as trivalent, with its 4f electrons held in the core, so their moment and levels are left out.", "Holding 4f in the core can leave false steps in formation energy against La and Lu, which keep it in the valence. We haven't measured them in vdW-DF2. A frozen 4f shell overstates the lanthanides' contraction. In our r²SCAN tests against measured cells, insulators' volumes were typically 2% too large with Pr or Nd and 1 to 2% too small with Dy to Tm, against 0.5% too large with Y, La or Lu."], "structure": {"origin_choice": 2, "cell": {"a": 4.689, "c": 9.404}, "sites": [["Nd", "2c", 0.25, 0.25, 0.2727], ["Te", "2a", 0.75, 0.25, 0], ["Te", "2c", 0.25, 0.25, 0.6294]], "relaxed_in": "vdW-DF2", "starting_structure": "a calculated one from the Materials Project", "before_relaxation": {"space_group": "P4/nmm", "origin_choice": 2, "cell": {"a": 4.514, "c": 9.171}, "sites": [["Nd", "2c", 0.25, 0.25, 0.2721], ["Te", "2a", 0.75, 0.25, 0], ["Te", "2c", 0.25, 0.25, 0.6297]]}}, "values": {"volume_Å3_per_atom": 34.45, "density_g_per_cm3": 6.42, "formation_energy_eV_per_atom": -1.216, "band_gap_eV": 0.0, "magnetic_order_without_4f_moments": "none"}, "notes_on_the_results": {"notes": ["Relaxed NdTe₂: space group P4/nmm, 6 atoms in the primitive cell, 34.45 Å³ per atom, 6.42 g/cm³", "Neighbours: Nd has 9 Te (1 at 3.35, 4 at 3.44 and 4 at 3.47 Å). Te1 has 4 Te at 3.32 Å and 4 Nd at 3.47 Å. Te2 has 5 Nd (1 at 3.35 and 4 at 3.44 Å).", "Formation energy: −1.216 eV per atom, from double hcp Nd (space group P6_3/mmc) and trigonal Te (space group P3_121).", "Magnetism: no moments. No lower state came from starting with parallel spins. Nd's 4f moment is left out, since its 4f electrons are held in the core.", "Band gap (vdW-DF2): none, so it is a metal. The density of states at the Fermi level, averaged over about 0.1 eV, is 0.18 per eV per atom."]}, "run_times": {"this_calculation": ["The learned potential PET-OMat, first guess at the structure, which DFT may not use (6 atoms): 10 s on 4 vCPUs (AMD EPYC).", "VASP, vdW-DF2 single point, 4 runs (6 atoms): from 25 s (32 k-points, spin-polarised, light settings) to 57 s (216 k-points) on 16 vCPUs, summing to 2.8 min.", "The learned potential PET-OMat, finite-difference Hessian to precondition DFT's relaxation, 2 runs (6 atoms): 9 to 12 s each on 4 vCPUs (Intel Xeon).", "VASP, vdW-DF2 relaxation, 2 runs (6 atoms, 4 steps): 1.7 min (100 k-points) and 2.0 min (216 k-points) on 16 vCPUs (Intel Xeon).", "VASP, vdW-DF2 single point with band energies (6 atoms, 216 k-points, bands at 65 k-points): 61 s on 16 vCPUs (AMD EPYC).", "Together these used 2.0 vCPU-hours."]}}